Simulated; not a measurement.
{"formula": "Gd3BiO4Cl4", "space_group": "Amm2", "property": "band gap", "method": {"name": "HSE06, without phonons or spin–orbit coupling, but for the values that name the coupling", "program": "dft", "known_error": "In our tests on 56 compounds of Tl, Pb or Bi, HSE06 without spin–orbit coupling missed the measured gap by 0.5 eV on average, and was usually too wide."}, "notes": ["The least direct gap is taken within one spin.", "That is with the moments along c, and is only an estimate, since a magnet's band edges may be other states in the two methods.", "Coordinates of k are in the reciprocal axes of the conventional cell.", "The remaining notes are on the crystal's structure and ground state.", "r²SCAN can choose the wrong magnetic order, or give one to a crystal that really has none."], "caution": "The crystal's structure or ground state is in some doubt; see the notes after the results.", "values": {"band_gap_eV": 5.18, "gap_type": "between opposite spins", "valence_top_at": "zone-boundary point k = (0, 0, 1)", "conduction_bottom_at": "zone-boundary point k = (0, 0.5, 0.5)", "least_direct_gap_eV": 5.34, "least_direct_gap_at": "zone-boundary point k = (0, 0.5, 0.5)", "band_gap_with_spin_orbit_eV": 4.94}, "structure": {"cell": {"a": 3.901, "b": 7.824, "c": 14.085}, "sites": [["Gd", "2a", 0, 0, 0], ["Gd", "4e", 0.5, 0.2464, 0.1716], ["Bi", "2a", 0, 0, 0.5052], ["O", "2b", 0.5, 0, 0.0863], ["O", "2b", 0.5, 0, 0.5864], ["O", "4d", 0, 0.247, 0.5859], ["Cl", "2a", 0, 0, 0.2617], ["Cl", "2a", 0, 0, 0.7606], ["Cl", "4e", 0.5, 0.2314, 0.8997]], "relaxed_in": "r²SCAN", "starting_structure": "a calculated one, made by putting other elements into a structure from the Materials Project or the Crystallography Open Database and relaxing it with the learned potential PET-OMat"}, "ground_state": {"method": "r²SCAN", "program": "dft", "energy_above_hull_meV_per_atom": 0, "band_gap_eV": 4.05, "band_gap_with_spin_orbit_eV": 3.81, "magnetic_order": "ferrimagnetic", "kind_of_order_is_decided_in_this_method": false}, "notes_on_the_results": {"notes": ["The valence top is in the majority spin, and the conduction bottom in the other.", "The gap with spin–orbit coupling is HSE06's, less the 0.24 eV that the coupling takes from the gap in r²SCAN on this structure.", "The remaining notes are on the crystal's structure and ground state.", "The magnetic order is undecided, since the lowest states are too close to rank with confidence."]}, "run_times": {"this_property": ["HSE06 single point with band energies (12 atoms, 32 k-points, bands at 4 k-points, spin-polarised): 30 s on 16 vCPUs (AMD EPYC)."]}}